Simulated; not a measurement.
{"formula": "Pd6CuSb", "space_group": "C2/m", "property": "orbital make-up of the electronic states", "method": {"name": "r²SCAN, with Löwdin's projections of the states", "program": "our DFT code", "known_error": "In our tests on 61 crystals, our DFT code and VASP agreed within 0.05 eV on a centre and 1 point on a share nine times in ten, but another choice of orbitals often changes a share by 10 to 60% of itself, and typically moves a centre by 0.1 eV, or by 0.3 for an early metal's d and 0.7 for a metal's p."}, "notes": ["Our DFT code projects the states on free atoms' orbitals, made orthogonal by Löwdin's method, and our own script averages over energy, so counts and shares are approximate.", "A shell's centre is the mean energy of the middle 80% of its filled states, over all its element's atoms, and its marks are the means around their 10% and 90% points. Its count includes its share of the bonds, so a formally empty shell has one too.", "Energies are from the Fermi level, and states are counted down to −12 eV, or −17 for Sb 5s and Sb 5p. A shell may have gaps between its marks, so its centre is a mean and needn't be a level. Weight in a distant band can pull a mark far out, and the centre too.", "Densities of states are of both spins, and are converged to about 5%, except beside narrow peaks and in dips. Those at the Fermi level are averaged over about 0.1 eV, so beside a steep edge they take in its tail.", "The rest of the states lies in shells that aren't named, such as most elements' outer s, or in no orbital, as between the atoms. Most metals' empty p shells aren't projected on, so their neighbours' counts and shares take in part of that weight.", "These states are calculated without spin–orbit coupling, which would split Sb 5p."], "structure": {"cell": {"a": 8.469, "b": 4.088, "c": 7.935, "beta": 117.98}, "sites": [["Pd", "4i", 0.2419, 0, 0.8758], ["Pd", "4i", 0.251, 0, 0.3707], ["Pd", "4i", 0.4971, 0, 0.764], ["Cu", "2a", 0, 0, 0], ["Sb", "2c", 0, 0, 0.5]], "relaxed_in": "r²SCAN", "starting_structure": "a calculated one from the Alexandria database"}, "values": {"filled_shells": {"Pd 4d": {"electrons_per_atom": 9.4, "centre_eV": -2.65, "lower_mark_eV": -4.7, "upper_mark_eV": -0.7}, "Cu 3d": {"electrons_per_atom": 9.8, "centre_eV": -1.91, "lower_mark_eV": -3.5, "upper_mark_eV": -0.8}, "Sb 5s": {"electrons_per_atom": 1.5, "centre_eV": -10.29, "lower_mark_eV": -11.3, "upper_mark_eV": -2.8}, "Sb 5p": {"electrons_per_atom": 3.1, "centre_eV": -4.75, "lower_mark_eV": -6.3, "upper_mark_eV": -1.3}}, "states_at_the_fermi_level_per_eV_per_atom": 0.41, "mean_states_per_eV_per_atom_in_ranges_from_the_fermi_level": {"−1.5 to 0 eV": 1.59, "−0.3 to 0 eV": 0.85, "0 to 0.3 eV": 0.34, "0 to 1.5 eV": 0.34}, "shares_at_the_fermi_level_percent": {"Pd 4d": 65, "Sb 5p": 11, "Cu 3d": 6, "Sb 5s": 2, "the rest": 16}, "states_at_the_fermi_level_per_eV_per_atom_of_its_element": {"Pd 4d": 0.35, "Cu 3d": 0.21, "Sb 5s": 0.075, "Sb 5p": 0.35}}, "ground_state": {"method": "r²SCAN", "program": "our DFT code", "energy_above_hull_meV_per_atom": 18, "magnetic_order": "none"}, "notes_on_the_results": {"notes": ["Within 1.5 eV of the Fermi level the density of states, per eV and atom and averaged over about 0.1 eV, is highest (2.40) at the lower end of that range. Within 1.5 eV of the Fermi level it is lowest (0.31) at +1.45 eV."]}, "run_times": {"this_property": ["Our DFT code, r²SCAN single point with density of states (8 atoms, 10×10×10 k-mesh, 18×18×18 k-mesh for the density of states): 73 s on 16 vCPUs (AMD EPYC)."]}}